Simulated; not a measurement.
{"formula": "Sr2CoTaO6", "space_group": "Fm-3m", "property": "point defect", "of": {"defect": "F on O's site"}, "method": {"name": "HSE06 supercell at one k-point, with the atoms held where r²SCAN left them after a search in PBEsol, and corrected for its size", "program": "VASP 6.6.1, with our DFT code for the band gap and the permittivities, and pydefect 0.10.1 for the correction"}, "notes": ["Charges from +1 to −1 were calculated, in a supercell of 60 atoms whose images lie 9.5 Å apart. There, at one mean-value k-point, away from Γ, VASP relaxed eight defect structures with PBEsol, and then, with r²SCAN, the best at each charge that the defect held. A relaxation stops, often at its first step in the second functional, once it is predicted to gain under 4 meV more in the first or 8 meV in the second, and that gain is counted. One that runs out of steps may have up to 50 meV left. The size correction (after Kumagai and Oba) uses a static permittivity of 21.", "Only the nearest neighbours are listed, so longer bonds may be left out. The host's Co may turn high-spin beside a defect, which wasn't sought, so lower states may have been missed.", "HSE06 may make the gap of a non-magnetic compound of Co far too wide, as it does pyrite's by over 1 eV, so levels may lie nearer one edge or both than is given.", "The remaining notes are on the crystal's structure and ground state.", "The gap in r²SCAN is typically 20 to 30% too narrow, by our tests."], "caution": "Some of these results are doubtful; see the notes after them.", "values": {"host_band_gap_eV": 3.98, "stable_charges": [1, 0], "transition_levels": [{"charges": "+1/0", "above_valence_band_eV": 2.54, "below_conduction_band_eV": 1.44}]}, "structure": {"cell": {"a": 7.765}, "sites": [["Sr", "8c", 0.25, 0.25, 0.25], ["Co", "4a", 0, 0, 0], ["Ta", "4b", 0.5, 0.5, 0.5], ["O", "24e", 0.2461, 0, 0]], "relaxed_in": "r²SCAN", "starting_structure": "a calculated one from the Open Quantum Materials Database"}, "ground_state": {"method": "r²SCAN", "program": "our DFT code", "energy_above_hull_meV_per_atom": 0, "magnetic_order": "none"}, "notes_on_the_results": {"notes": ["VASP then ran HSE06 on two of the defect's structures and on the perfect cell, with the atoms held. Those are the states that were stable in r²SCAN or might become so, and the hybrid hasn't tested any other charge. The valence-band top is the perfect cell's highest level, moved by r²SCAN's step from its k-point to the true top, and the gap of 4.0 eV is HSE06's by our DFT code. These values leave out spin–orbit coupling, which narrows the ground state's gap by 0.03 eV.", "As the Fermi level rises through the gap, the defect's charge goes from +1 to 0. (+1/0) lies 2.54 eV above the valence-band top and 1.44 eV below the conduction-band bottom. No negative state was found to be stable in the gap.", "Counting from the valence-band top, the study from r²SCAN's energies, in the same gap, has (+1/0) at 2.86 eV.", "At a charge of +1, it has 1 Co at 1.97 Å, 1 Ta at 2.16 Å and 4 Sr at 2.79 Å, where O had 1 Co at 1.91 Å, 1 Ta at 1.97 Å and 4 Sr at 2.75 Å. At a charge of 0, with one unpaired electron and 87% of the atoms' spin on one Co, it has 1 Co at 2.05 Å, 1 Ta at 2.06 Å and 4 Sr at 2.78 Å, where O had 1 Co at 1.91 Å, 1 Ta at 1.97 Å and 4 Sr at 2.75 Å.", "At a charge of 0, HSE06 leaves a force of 0.8 eV/Å, net of any in the perfect cell, on an atom, so that state might gain up to some tenths of an eV by relaxing.", "At a charge of −1 the extra electrons spread widely from each of the search's usual starting structures that settled in PBEsol, whose conduction band lies too low. So three distorted starting structures were relaxed again at a k-point where that band lies 0.19 eV higher. None gave a settled structure with those electrons localised in the gap. A DX centre isn't ruled out."], "on_the_method": {"known_error": "Twenty donors' levels were 0.13 eV from measured ones on average, but the eight deeper than 0.1 eV were 0.3 off and the worst 1.2."}}, "run_times": {"this_property": ["Our DFT code, r²SCAN single point (10 atoms, 5×5×5 k-mesh): 5 s on 4 vCPUs (AMD EPYC).", "Our DFT code, HSE06 single point with band energies (10 atoms, 5×5×5 k-mesh, bands at 1 k-point): 11 s on 16 vCPUs (AMD EPYC).", "Our DFT code, r²SCAN single point with band energies (10 atoms, 6×6×6 k-mesh, bands at 4 k-points): 6 s on 4 vCPUs (AMD EPYC).", "Our DFT code, r²SCAN DFPT Γ-point phonons, permittivity and Born charges with their ground state (10 atoms, 5×5×5 k-mesh, further k-points of its own for the field's response): 27 s on 16 vCPUs (AMD EPYC).", "pydefect, finite-size charge corrections, 9 runs: 2 to 4 s each on 4 vCPUs (AMD EPYC), summing to 27 s.", "Its runs, timed or not, include those on the perfect crystal, and the semilocal search for the defect's structures."]}}